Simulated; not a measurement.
{"title": "A matched pair for the selective deposition of Mo: Mo(CO)₆, with iPrOH as the inhibitor, on W(110) and on Si₃N₄", "precursor": "Mo(CO)₆ [hexacarbonylmolybdenum]", "inhibitor": "iPrOH [isopropanol]", "co-reactant": "H₂ [hydrogen]", "series": ["Selective deposition: each precursor, after iPrOH [isopropanol], on two surfaces. The first is bare W(110), and the second is amorphous Si₃N₄ with 4.3 NH₂ and 4.3 NH per nm²", "Selective deposition: Mo(CO)₆ [hexacarbonylmolybdenum], after each inhibitor, on two surfaces. The first is bare W(110), and the second is amorphous Si₃N₄ with 4.3 NH₂ and 4.3 NH per nm²"], "method": "Plane-wave PAW DFT, on periodic slabs. Learned potentials quenched any glass and proposed the poses and paths, and r²SCAN+rVV10 refined the lowest, so it gives the structures, bond lengths and charges. The other functionals' energies are single points on those structures, with hybrids only where the slab has a gap. A lower pose or path may exist, and only a few sorts of first reaction were searched. On a layer those were up to three sorts at what is left of the surface, and one attack on the inhibitor.", "known_errors": "Such calculations failed our test of whether they predict a measured selectivity. A kinetic rule, which we fixed beforehand, turned their energies into a call of growth on one surface, on the other, or with no selectivity. It was right for 22 of 50 published cases (44%), where always saying “no selectivity” is right for 25. Of the 25 selective cases it got 6 and had 3 backwards, and it called 9 of the other 25 selective. Where all the functionals agreed it was right for 19 of 38. On 24 further cases it got 11, as does that same guess. This tests the slabs, the energies and that rule together, and says nothing of any one energy's accuracy. The simpler comparisons of rates that are given here weren't tested themselves, and neither they nor the methods' agreement should be read as a forecast of whether or where a film grows. Each surface is one small, ideal patch, which is taken to stay as it is. A rate is that of the most reactive site that was found, however scarce, so a face with few such sites can seem as reactive as one with many. Steps, grain boundaries, dirt, later reactions, the precursor's decomposition in the gas and the growth of nuclei are left out, so a ratio of first steps' rates isn't a film's selectivity. This method's transition states missed our check against measurements: r²SCAN+rVV10 put 18 of 19, mostly of small molecules on silicon and metals, lower against the gas than experiments do, and was off by 0.38 eV on average (76% of their mean size, or 3.7 decades in a rate at 250 °C), and rev-vdW-DF2 by 0.30 eV (59%). A second check judged r²SCAN+rVV10's mean errors by pass marks that we fixed beforehand. Its measurements are mostly of small molecules, and its desorptions mostly of weakly bound ones, near 200 K. The 55 free-energy barriers to desorption from metals were 22% off, mostly too high, which passes, but is no better than guessing one value for all (rev-vdW-DF2 was 30% off, mostly too low, and misses). Without Au and Ag r²SCAN+rVV10's error is 32%, which would miss. The 31 on bare oxides and graphite were 18% off, which passes (rev-vdW-DF2 was 29% off, and misses). The 20 prefactors of desorption were 1.5 decades off, mostly too high, which only just passes, but is no better than guessing one value for all. The 16 free-energy barriers to a first reaction on metals were 26% off, mostly too low, which misses (rev-vdW-DF2 was 26% off, mostly too low, and misses). The 14 free-energy barriers to a layer's decomposition on metals were 51% off, mostly too high, which misses, and is no better than guessing one value for all (rev-vdW-DF2 was 50% off, and misses). The worst was four times too high, in a perfect layer that left its fragments no free site, and 3 more layers gave no value. The 10 chances that a precursor reacts at a collision were 4.2 decades off, too high in 8, which misses, and is no better than guessing one value for all (rev-vdW-DF2 was 4.0 decades off, too high in 8, and misses). About half of those references are our estimates from the dose that saturates a face, whereas the calculation is for its best site. The 12 chances that H₂ or CH₄ reacts at a collision with a metal were 1.6 decades off, too high in 12, which passes (rev-vdW-DF2 was 1.0 decades off, too high in 10, and passes). The 43 full layers' densities were 27% off, which misses. On metals the outcome was right for 42 of 43 molecules that react on heating, and 18 of 27 that leave whole, which misses. Another 5 of its slowest cases hadn't ended. No rate was checked for a precursor of Mo, Ru or Hf, on a native oxide, or for any precursor on a layer. The Si₃N₄ slab isn't in its lowest form. The values here count from the slab as it was prepared, unless they say otherwise.", "definitions": "Energies are electronic ones, in eV, with no zero-point term. A binding energy, a top and a reaction energy count from the surface and the molecule apart, and are negative where they lie lower. A reaction's top is its highest saddle, or what stands in for one, and its products may lie higher still. Its barrier is that top above the whole molecule's bound state, as it's given. No barrier was searched between that state and the gas or a path's start, so the desorption barrier is taken as the binding's size. A reaction's values are those of the site where its path was followed, and its product may lie lower at another. A table of the fastest reaction's rates takes each method's own fastest at each temperature. But on a layer each reaction's way in from the gas was followed too, and gives the top where it's the harder step. A layer's loss counts from the intact layer, with any co-reactant apart. It's that of one of the better-held molecules, so a weaker one may go sooner, and the last ones later. A method that has no value for it is given r²SCAN+rVV10's in the fates. Those and the uptakes are a freshly dosed layer's, before any co-reactant. A star marks what is bound to the surface, and ·H a molecule or ligand that has taken up a hydrogen.", "rates": {"about": "Rates are by transition-state theory, from each named method's energies on r²SCAN+rVV10's structures, with a value for each temperature. The spread is the range of the methods' logarithms. rev-vdW-DF2 and optB88-vdW are close kin, so their agreement shows little. Gases are ideal, with their translation, rigid rotation, symmetry number and spin. Calculated vibrations are r²SCAN+rVV10's harmonic ones, of the whole molecule and of the surface's light atoms that it engages. A small imaginary one counts as real, and any under 50 cm⁻¹ is raised to that. Estimated vibrations come from a rule of ours, which turns a gas's rigid motions into soft vibrations and is fitted to calculated ones, so their prefactors are only typical ones. On 919 calculated states, most of them outside that fit, it misses the free energy's thermal part by 12% on average (about 13-fold in a rate at 280 °C), and by far more with bulky ligands, so it's shifted to match a like calculated state where there is one. For a bulky precursor that is bonded or reacting on an insulator's layer, that shift instead comes from fits of ours to how tightly its structure is held, made on about 4,000 calculated states. With each face left out in turn, they miss those states' thermal part by 5% on average (about threefold in a rate at 250 °C). They're less sure in the most crowded states, and at a top that is no saddle. On a conductor's layer the same fits are used, and are less sure, since they were made on insulators. They're corrected there by half of their mean miss on the clean face, for that precursor or else for others. Every site is taken to cover 0.2 nm², to match the calculated one, to ignore its neighbours and to trap each molecule that strikes it while it's empty. Desorption follows from that by detailed balance. “At once” marks a constant over kT/h, about 10¹³ s⁻¹, where this theory fails and no spread is given. A reaction's rate is how fast an unreacted site is converted for good, if that were its only reaction. A product can fall back until its by-product leaves, or until a further step uses it up, which is assumed to take a second. Only the time that a site spends unreacted is counted, so a rate can exceed that step's. A layer's group that leaves as a molecule counts as lost only once it's in the gas. An H atom that splits off an arriving molecule on a metal is assumed not to return. The rate includes the wait for a molecule, so it can't exceed the collisions, and methods that all reach that limit may still differ on the barrier. Tunnelling, other conformers and a weakly bound molecule's free gliding are left out, so the spread isn't the whole error. These are single steps on an ideal face, and not rates of growth.", "celsius": [150, 250, 350], "pressures_Pa": {"precursor": 10, "inhibitor": 100, "co-reactant": 100}}, "surfaces": {"W(110)": {"is": "bare W(110)", "work_function_eV": {"r²SCAN+rVV10": 4.99}}, "Si₃N₄": {"is": "amorphous Si₃N₄ with 4.3 NH₂ and 4.3 NH per nm²", "note": "This is one patch of 1.2 nm² of one glass, whose sites differ from each other and from other patches'. Its top has tetrahedra that share an edge, which may be unusually reactive.", "slab's_band_edges_from_the_vacuum_eV": {"r²SCAN+rVV10": {"highest_filled": -4.53, "lowest_empty": -0.76}, "HSE06-D3(BJ)": {"highest_filled": -5.15, "lowest_empty": -0.75}}}}, "precursor_on_the_clean_surfaces": {"W(110)": {"cell": "1.13 nm², 64 atoms before the gas, 3×3 k-points and 540 eV", "doubts": ["Some of these results are doubtful; see the notes after them."], "whole_molecule": {"held_by": "8 bonds between its C and the face's W, 4 bonds between its Mo and the face's W and 4 bonds between its O and the face's W", "shortest_distances_Å": {"its C to the face's W": 2.01, "its Mo to the face's W": 2.74, "its O to the face's W": 2.05}, "its_most_stretched_bond": "Mo–C, by 27%", "bader_charge_of_the_bound_molecule_e": -3.26, "binding_energy_eV": {"r²SCAN+rVV10": -5.52, "rev-vdW-DF2": -4.76, "optB88-vdW": -4.43, "spread": "1.09 eV (20%)"}, "vibrations": "calculated", "desorption": {"log10_prefactor_per_second_at_250_C": 19.9, "log10_rate_constant_per_second": {"r²SCAN+rVV10": [-46.4, -33.7, -25.1], "rev-vdW-DF2": [-37.3, -26.3, -18.9], "optB88-vdW": [-33.3, -23.1, -16.2], "spread": [13.1, 10.6, 8.9]}}}, "fastest_reaction_by_r²SCAN+rVV10_at_250_C": {"equation": "Mo(CO)₆ → Mo(CO)₅* + CO*", "doubts": ["Some of these results are doubtful; see the notes after them."], "sort": "scission of its Mo–CO bond", "lengths_at_its_top_Å": {"Mo–C, parting": 2.58}, "bader_charge_of_the_gas's_atoms_at_its_end_e": -3.26, "reaction_energy_eV": {"r²SCAN+rVV10": -6.22, "rev-vdW-DF2": -5.41, "optB88-vdW": -5.06, "spread": "1.16 eV (19%)"}, "vibrations": "calculated and estimated", "notes_on_the_results": {"doubts": ["A constrained structure stands in for its transition state, so its rate is rough.", "Its reaction energy is that of a lower form of the product, to which no way was calculated."]}}, "notes_on_the_results": {"doubts": ["The bound molecule has a bond far longer than in the gas (Mo–C, by 27%), so it's only loosely called whole."]}}, "Si₃N₄": {"whole_molecule": {"held_by": "1 hydrogen bond between its O and the face's H", "shortest_distances_Å": {"its O to the face's H": 2.25}, "bader_charge_of_the_bound_molecule_e": -0.04, "binding_energy_eV": {"r²SCAN+rVV10": -0.55, "rev-vdW-DF2": -0.41, "optB88-vdW": -0.62, "HSE06-D3(BJ)": -0.67, "ωB97M-V": -0.6, "spread": "0.26 eV (47%)"}, "vibrations": "calculated", "desorption": {"log10_prefactor_per_second_at_250_C": 16.8, "log10_rate_constant_per_second": {"r²SCAN+rVV10": [11.6, 12.6, "at once"], "rev-vdW-DF2": ["at once", "at once", "at once"], "optB88-vdW": [10.7, 11.9, 12.7], "HSE06-D3(BJ)": [10.1, 11.4, 12.3], "ωB97M-V": [10.9, 12.1, 12.8]}}}, "fastest_reaction_by_r²SCAN+rVV10_at_250_C": {"equation": "Mo(CO)₆ → Mo(CO)₅* + CO", "sort": "loss of its CO to the gas", "lengths_at_its_top_Å": {"Mo–C, parting": 2.66, "Mo–N, forming": 2.89}, "reaction_energy_with_the_by_product_in_the_gas_eV": {"r²SCAN+rVV10": -0.04, "rev-vdW-DF2": 0.04, "optB88-vdW": -0.15, "HSE06-D3(BJ)": -0.2, "ωB97M-V": -0.19, "spread": "0.24 eV"}, "desorption_barrier_of_the_by_product_eV": {"r²SCAN+rVV10": 0.32, "rev-vdW-DF2": 0.29, "optB88-vdW": 0.37, "HSE06-D3(BJ)": 0.35, "ωB97M-V": 0.32, "spread": "0.08 eV (25%)"}, "vibrations": "calculated", "log10_prefactor_per_second_at_250_C": 12.6}, "other_reactions": [{"equation": "Mo(CO)₆ → MoC₆O₆(NH₂)*, with what it took from the face in brackets", "doubts": ["Some of these results are doubtful; see the notes after them."], "r²SCAN+rVV10": {"reaction_energy_eV": -0.6}, "notes_on_the_results": {"doubts": ["Its reaction energy is that of a lower form of the product, to which no way was calculated."]}}]}}, "inhibitor_on_the_clean_surfaces": {"W(110)": {"cell": "1.13 nm², 64 atoms before the gas, 3×3 k-points and 540 eV", "whole_molecule": {"held_by": "1 bond between its O and the face's W", "shortest_distances_Å": {"its O to the face's W": 2.17}, "bader_charge_of_the_bound_molecule_e": 0.0, "binding_energy_eV": {"r²SCAN+rVV10": -1.22, "rev-vdW-DF2": -1.04, "optB88-vdW": -1.09, "spread": "0.18 eV (15%)"}, "vibrations": "calculated", "desorption": {"log10_prefactor_per_second_at_250_C": 16.3, "log10_rate_constant_per_second": {"r²SCAN+rVV10": [3.0, 5.5, 7.2], "rev-vdW-DF2": [5.1, 7.3, 8.7], "optB88-vdW": [4.5, 6.8, 8.3], "spread": [2.1, 1.8, 1.5]}}}, "fastest_reaction_by_r²SCAN+rVV10_at_250_C": {"equation": "iPrOH → OiPr* + H*, by O–H scission", "doubts": ["Some of these results are doubtful; see the notes after them."], "sort": "scission of its O–H bond", "lengths_at_its_top_Å": {"O–H, parting": 1.18}, "bader_charge_of_the_gas's_atoms_at_its_end_e": -1.17, "vibrations": "calculated", "log10_prefactor_per_second_at_250_C": 12.4, "notes_on_the_results": {"doubts": ["Its reaction energy is that of a lower form of the product, to which no way was calculated."]}}, "other_reactions": [{"equation": "iPrOH → C₃H₇O* + H*, by C–H scission", "notes_on_the_results": {"doubts": ["A path with a saddle 0.79 eV lower was passed over, for its poorer product or its other stages."]}}]}, "Si₃N₄": {"whole_molecule": {"held_by": "1 hydrogen bond between its H and the face's N and 2 hydrogen bonds between its O and the face's H", "shortest_distances_Å": {"its H to the face's N": 1.92, "its O to the face's H": 1.97}, "bader_charge_of_the_bound_molecule_e": -0.03, "binding_energy_eV": {"r²SCAN+rVV10": -0.91, "rev-vdW-DF2": -0.84, "optB88-vdW": -0.95, "HSE06-D3(BJ)": -0.92, "ωB97M-V": -0.89, "spread": "0.11 eV (12%)"}, "vibrations": "calculated", "desorption": {"log10_prefactor_per_second_at_250_C": 16.9, "log10_rate_constant_per_second": {"r²SCAN+rVV10": [7.3, 9.1, 10.3], "rev-vdW-DF2": [8.0, 9.7, 10.9], "optB88-vdW": [6.8, 8.7, 10.0], "HSE06-D3(BJ)": [7.2, 9.0, 10.3], "ωB97M-V": [7.5, 9.3, 10.5], "spread": [1.2, 1.0, 0.9]}}}, "fastest_reaction_by_r²SCAN+rVV10_at_250_C": {"equation": "iPrOH → OiPr* + H*, by O–H scission, opening one of the face's Si–N bonds", "sort": "scission of its O–H bond", "lengths_at_its_top_Å": {"O–H, parting": 1.78, "N–Si, parting": 1.91, "H–N, forming": 1.03, "O–Si, forming": 2.4}, "bader_charge_of_the_gas's_atoms_at_its_end_e": -0.5, "vibrations": "calculated", "log10_prefactor_per_second_at_250_C": 11.7}, "other_reactions": [{"equation": "NH₂* + iPrOH → OiPr* + NH₃", "r²SCAN+rVV10": {"reaction_energy_with_the_by_product_in_the_gas_eV": -0.72}}]}}, "inhibitor_layers": {"W(110)": {"form": "a layer of C₃H₇O from iPrOH, held by O–W bonds (iPrOH → C₃H₇O* + ½ H₂)", "molecules_in_the_cell": 6, "molecules_per_nm2": 4.0, "height_Å": 4.6, "bonds_to_the_face": {"O–W": {"for_each_molecule": 2.7, "mean_Å": 2.2}}, "share_of_the_face_hidden_from_above": 0.89, "widest_opening_from_above_Å": 1.3, "widest_opening_with_one_missing_Å": 2.4, "energy_of_adding_the_first_eV": {"r²SCAN+rVV10": -1.94, "rev-vdW-DF2": -1.75, "optB88-vdW": -1.84, "spread": "0.19 eV (10%)"}, "loss_by_heat": {"equation": "C₃H₇O* → C₃H₇* + O*", "doubts": ["Some of these results are doubtful; see the notes after them."], "reaction_energy_eV": {"r²SCAN+rVV10": -0.84, "rev-vdW-DF2": -0.67, "optB88-vdW": -0.61, "spread": "0.23 eV (27%)"}, "vibrations": "estimated", "log10_rate_of_crossing_its_top_per_molecule_per_second": {"r²SCAN+rVV10": [6.0, 7.4, 8.4], "rev-vdW-DF2": [5.3, 6.9, 7.9], "optB88-vdW": [5.4, 6.9, 8.0], "spread": [0.7, 0.5, 0.5]}, "notes_on_the_results": {"doubts": ["Its top has no imaginary vibration among the atoms that were moved, so it's very flat, or needs more of the face to move.", "Its saddle is DFT's version of a proposed path's top, and wasn't joined to the reactants and the product, so a higher one may lie on the way.", "In C₃H₇O* → C₃H₇* + O* nothing was followed to the gas. Its products were reached by no joined path, and may still lie far above their lowest places. So the molecule may decompose nearly as fast as it crosses that top.", "The layer is crowded, in that its weakest molecule gains 0.8 eV less than a lone one in r²SCAN+rVV10. Any one molecule's loss can relieve that, so a fast loss may only thin the layer."]}}, "loss_by_H₂": {"equation": "C₃H₇O* + H₂ → iPrOH + H*", "doubts": ["Some of these results are doubtful; see the notes after them."], "reaction_energy_with_the_by_product_in_the_gas_eV": {"r²SCAN+rVV10": 0.72, "rev-vdW-DF2": 0.68, "optB88-vdW": 0.89, "spread": "0.21 eV (29%)"}, "vibrations": "calculated", "log10_rate_per_molecule_per_second": {"r²SCAN+rVV10": [-8.8, -4.2, -1.3], "rev-vdW-DF2": [-6.5, -2.7, -0.2], "optB88-vdW": [-7.4, -3.3, -0.8], "spread": [2.3, 1.5, 1.1]}, "notes_on_the_results": {"doubts": ["Its path passes through a minimum at -1.48 eV in r²SCAN+rVV10, and its rate includes the wait there, with another state's vibrations standing in for that minimum's.", "One of its bonds parts where no saddle was located, so its saddle is that of another stage.", "This is of H₂'s binding. No bound state of the whole molecule was found.", "The layer is crowded, in that its weakest molecule gains 0.8 eV less than a lone one in r²SCAN+rVV10. Any one molecule's loss can relieve that, so a fast loss may only thin the layer."]}}}, "Si₃N₄": {"form": "a layer of C₃H₇O and H from iPrOH, held by O–Si bonds, in which each molecule has opened one of the face's own bonds (iPrOH → C₃H₇O* + H*)", "doubts": ["Some of these results are doubtful; see the notes after them."], "molecules_in_the_cell": 2, "molecules_per_nm2": 1.7, "height_Å": 3.8, "bonds_to_the_face": {"O–Si": {"for_each_molecule": 1.0, "mean_Å": 1.65}}, "share_of_the_face_hidden_from_above": 0.41, "widest_opening_from_above_Å": 6.1, "widest_opening_with_one_missing_Å": 8.3, "face's_protons_left_in_the_cell": {"N–H": 17}, "energy_of_adding_the_first_eV": {"r²SCAN+rVV10": -1.88, "rev-vdW-DF2": -1.7, "optB88-vdW": -1.87, "HSE06-D3(BJ)": -1.83, "ωB97M-V": -1.88, "spread": "0.18 eV (10%)"}, "notes_on_the_results": {"doubts": ["By r²SCAN+rVV10 this form wouldn't be taken up in 100 s at 100 Pa and then stay for a second, between 100 and 300 °C, so the layer may not form.", "The layer that we call full hides 41% of the face, not counting the face's own groups, and has an opening 6.1 Å wide. One more molecule can be added, and only our criterion on its energy stops the layer there."]}}}, "precursor_on_a_full_layer": {"W(110)": {"note": "These take the layer as given, though r²SCAN+rVV10 doesn't show it to stay at 150 or 250 or 350 °C.", "cell": "1.48 nm², with 150 atoms in the slab and its layer, 2×2 k-points and a cutoff of 540 eV", "not_searched": ["The products of scission of its Mo–CO bond didn't keep their bonds as DFT relaxed them."], "whole_molecule": {"held_by": "no bond or hydrogen bond, going by distances", "shortest_distances_Å": {"its O to an inhibitor's H": 2.57}, "height_of_its_Mo_above_the_undisturbed_layer's_highest_heavy_atom_Å": 2.9, "bader_charge_of_the_bound_molecule_e": -0.07, "binding_energy_eV": {"r²SCAN+rVV10": -0.46, "rev-vdW-DF2": -0.33, "optB88-vdW": -0.59, "spread": "0.26 eV (57%)"}, "vibrations": "estimated", "desorption": {"log10_rate_constant_per_second": {"r²SCAN+rVV10": [12.3, "at once", "at once"], "rev-vdW-DF2": ["at once", "at once", "at once"], "optB88-vdW": [10.7, 11.8, 12.6]}}}, "notes_on_the_results": {"doubts": ["The whole precursor binds more strongly once it has entered between the inhibitors, which is listed as a reaction."]}}, "Si₃N₄": "It wasn't calculated, since this layer isn't shown to stay at any of these temperatures, by any of the methods."}, "precursor_on_a_layer_with_one_molecule_missing": {"W(110)": {"note": "These take the layer as given, though r²SCAN+rVV10 doesn't show it to stay at 150 or 250 or 350 °C.", "cell": "1.48 nm², with 139 atoms in the slab and its layer, 2×2 k-points and a cutoff of 540 eV", "not_searched": ["The products of scission of its Mo–CO bond didn't keep their bonds as DFT relaxed them."], "whole_molecule": {"held_by": "bonding of its O to the face's W", "shortest_distances_Å": {"its O to the face's W": 2.39}, "height_of_its_Mo_above_the_undisturbed_layer's_highest_heavy_atom_Å": 2.0, "bader_charge_of_the_bound_molecule_e": -0.25, "binding_energy_eV": {"r²SCAN+rVV10": -0.45, "rev-vdW-DF2": -0.26, "optB88-vdW": -0.52, "spread": "0.26 eV (58%)"}, "vibrations": "estimated", "desorption": {"log10_rate_constant_per_second": {"r²SCAN+rVV10": [12.2, "at once", "at once"], "rev-vdW-DF2": ["at once", "at once", "at once"], "optB88-vdW": [11.4, 12.5, "at once"]}}}, "fastest_reaction_by_r²SCAN+rVV10_at_250_C": {"doubts": ["Some of these results are doubtful; see the notes after them."], "sort": "an attack at a lone pair of the inhibitor's O", "reaction_energy_with_the_by_product_in_the_gas_eV": {"r²SCAN+rVV10": -3.38, "rev-vdW-DF2": -2.72, "optB88-vdW": -2.49, "spread": "0.89 eV (26%)"}, "desorption_barrier_of_the_by_product_eV": {"r²SCAN+rVV10": 0.11, "rev-vdW-DF2": 0.1, "optB88-vdW": 0.15, "spread": "0.05 eV (45%)"}, "vibrations": "estimated", "log10_prefactor_per_second_at_250_C": 12.7, "notes_on_the_results": {"doubts": ["A constrained structure stands in for its transition state, so its rate is rough.", "Its top is a structure with the whole precursor held where its way in between the inhibitors was hardest in the learned potential. That top, and so the barrier, are those of getting in between the inhibitors, and not of the change in bonds.", "Other bonds changed too, or an inhibitor was pushed up, and the energies include that."]}}, "notes_on_the_results": {"doubts": ["The whole precursor binds more strongly once it has entered between the inhibitors, which is listed as a reaction."]}}, "Si₃N₄": "It wasn't calculated, since this layer isn't shown to stay at any of these temperatures, by any of the methods."}, "comparison": {"about": "These are calculated steps on ideal slabs, and no forecast of whether or where a film grows, even where the methods agree. A rule that we built on such steps called 22 of 50 published cases of selective deposition rightly (44%), where always saying “no selectivity” gets 25. What follows comes from the same states as the rates above. The precursor's uptake is how often an empty site gains it for at least a second. Where the bound molecule stays that long, every collision is assumed to count, less any that a calculated saddle before that state turns back. Otherwise it's the collisions times the chance of its likeliest reaction that leaves its central atom there. It has a range where a product can fall back or carry that atom off, or where the whole molecule, if it ignored its neighbours, would fill most sites but leaves within a second, as the further step that uses that state up takes a second or no time. Where r²SCAN+rVV10 has a by-product leave within that second, its calculated exit is the further step, and gives no range. By our own criterion the inhibitor stays where a lone molecule takes the layer's form within 100 s at 100 Pa, and then can't return to the gas within a second. A form that loses an H to a metal, or an acidic one to a bare metallic nitride's N or a metal's adsorbed O (whose hop to the metal is assumed), stays instead unless it's over 0.2 eV uphill in free energy, with that H adsorbed or gone as H₂ at 0.1 Pa, and always where we lack the H's energy. The layer is then taken to be complete, unless heat removes one of its molecules, or takes one over the top of a scission on a metal (other than a β hydrogen's), within a second, which may only thin it, and the precursor then has no rate. Nor has it where a form that wouldn't last crosses such a top, or loses one of two fragments other than H, sooner than it returns to the gas. Otherwise, where no form stays the surface is taken to be clean, though a few molecules may still break there, and where only another form does, whose layer wasn't calculated, the precursor has no rate. A layer is full by our own cut-off on what a further molecule gains, and a missing molecule's site is as it was before the inhibitor came. Further bonds, cross-links and reactions of a molecule's leftover ligands are left out, and only a few sorts of loss were searched. A form that has given off a by-product is assumed not to return, though on a hydroxylated oxide it might, by taking a neighbouring OH's proton.", "the_inhibitor's_fate": {"W(110)": {"r²SCAN+rVV10": ["thins or decomposes", "thins or decomposes", "thins or decomposes"], "rev-vdW-DF2": ["thins or decomposes", "thins or decomposes", "thins or decomposes"], "optB88-vdW": ["thins or decomposes", "thins or decomposes", "thins or decomposes"]}, "Si₃N₄": {"r²SCAN+rVV10": ["doesn't stay by the paths that were found", "doesn't stay by the paths that were found", "doesn't stay by the paths that were found"], "rev-vdW-DF2": ["doesn't stay by the paths that were found", "doesn't stay by the paths that were found", "doesn't stay by the paths that were found"], "optB88-vdW": ["doesn't stay by the paths that were found", "doesn't stay by the paths that were found", "doesn't stay by the paths that were found"], "HSE06-D3(BJ)": ["doesn't stay by the paths that were found", "doesn't stay by the paths that were found", "doesn't stay by the paths that were found"], "ωB97M-V": ["doesn't stay by the paths that were found", "doesn't stay by the paths that were found", "doesn't stay by the paths that were found"]}}, "log10_of_the_precursor's_uptake_on_W(110)_over_that_on_Si₃N₄": {"without the inhibitor": {"r²SCAN+rVV10": [11.8, 10.3, 9.3], "rev-vdW-DF2": [13.2, 11.5, 10.3], "optB88-vdW": [10.4, 9.2, 8.4], "spread": [2.8, 2.3, 1.9]}}, "at_250_C": {"the inhibitor": "By r²SCAN+rVV10, on W(110) the inhibitor thins or decomposes, and on Si₃N₄ it doesn't stay by the paths that were found. On W(110) heat breaks up a better-held molecule of the layer in very roughly 10^-7 s (C₃H₇O* → C₃H₇* + O*, -0.8 eV), though its fragments may rejoin. What that leaves can differ from the calculated gap. On Si₃N₄ the inhibitor would react in about 10^4.3 s, so a longer dose or a slightly lower barrier would leave some of it. ", "without the inhibitor": "By r²SCAN+rVV10, on W(110) the precursor binds by 5.5 eV and stays, and is assumed to be taken up at every collision, which is an upper limit, as any barrier on its way in is left out. On W(110) its bound state already has a bond far longer than in the gas, and so is partly reacted. On Si₃N₄ the precursor is taken up by reacting (Mo(CO)₆ → Mo(CO)₅* + CO), at about 10^-6 s⁻¹. Its calculated uptake is at least tenfold faster on W(110) by all 3 methods."}}, "run_times": {"about": "Measured hours of all the calculations that this pair draws on, most of which other records share. A card is a GPU.", "programs": ["dft", "dft", "PET-MAD-S 1.6.0", "simple-dftd3 1.7"], "r²SCAN+rVV10": {"core_hours": 2326.66}, "rev-vdW-DF2": {"core_hours": 195.4}, "optB88-vdW": {"core_hours": 228.97}, "HSE06-D3(BJ)": {"core_hours": 4.87, "card_hours": 0.09}, "ωB97M-V": {"core_hours": 11.03, "card_hours": 0.15}, "searches, and other runs": {"core_hours": 596.03, "card_hours": 0.21}}}